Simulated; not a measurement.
{"formula": "CdSb", "space_group": "Pbca", "property": "relaxed structure and ground state", "method": {"name": "PBE", "program": "dft", "in_general": "The crystal is relaxed with density functional theory in a plane-wave PAW code, using PBE, a GGA functional, with spin. DFT starts from a learned potential's guess (PET-MAD or PET-OMat) where that lies near the starting structure, and from the starting structure too where the guess goes far. A few collinear magnetic orders are tried wherever a moment survives, and the relaxation keeps the starting symmetry unless such an order lowers it. All this is at 0 K, for perfectly ordered crystals, without zero-point energy, spin–orbit coupling, a Hubbard U or long-range dispersion forces."}, "structure": {"cell": {"a": 6.594, "b": 8.415, "c": 8.725}, "sites": [["Cd", "8c", 0.0468, 0.1212, 0.1334], ["Sb", "8c", 0.1387, 0.5735, 0.8965]], "relaxed_in": "PBE", "starting_structure": "a measured one from the Crystallography Open Database", "before_relaxation": {"space_group": "Pbca", "cell": {"a": 6.471, "b": 8.253, "c": 8.526}, "sites": [["Cd", "8c", 0.044, 0.119, 0.128], ["Sb", "8c", 0.136, 0.572, 0.892]]}}, "values": {"volume_Å3_per_atom": 30.26, "density_g_per_cm3": 6.43, "formation_energy_eV_per_atom": -0.048, "band_gap_eV": 0.0, "magnetic_order": "none"}, "measured": ["Measured at an unlisted temperature: a = 6.471 Å, b = 8.253 Å and c = 8.526 Å (Wyckoff, Crystal Structures, volume 1, 1963; COD 9008881). The relaxed volume is 6.3% larger. In the measured cell, the relaxed fractional coordinates put every atom within 0.06 Å of its measured place. One Cd atom's nearest Cd in the measured crystal lies at 2.99 Å, and in the relaxed one those two lie 3.16 Å apart. Either the calculation or the measurement may be at fault, since published coordinates are often much less sure than the cell."], "notes_on_the_results": {"notes": ["Relaxed CdSb: space group Pbca, 16 atoms in the primitive cell, 30.26 Å³ per atom, 6.43 g/cm³", "Neighbours: Cd has 4 Sb at 2.86 to 3.16 Å and 1 Cd at 3.16 Å. Sb has 1 Sb at 2.85 Å and 4 Cd at 2.86 to 3.16 Å.", "Formation energy: −0.048 eV per atom, from hcp Cd (space group P6_3/mmc) and rhombohedral Sb (space group R-3m).", "Magnetism: no moments survive from a start with parallel spins.", "Band gap (PBE): none, or under 0.05 eV, as the valence and conduction bands touch or nearly do. They are at most 0.02 eV apart, and the search goes no further. The density of states at the Fermi level, averaged over about 0.1 eV, is under 0.02 per eV per atom."]}, "run_times": {"this_calculation": ["PBE single point, 5 runs (16 atoms): from 13 s (24 k-points, light settings) to 68 s (24 k-points, spin-polarised) on 4 vCPUs (Intel Xeon), summing to 2.5 min.", "PBE relaxation (16 atoms, 54 k-points, 5 steps): 29 s on 16 vCPUs (Intel Xeon).", "PBE single point with band energies (16 atoms, 54 k-points, bands at 85 k-points): 28 s on 16 vCPUs (Intel Xeon).", "PBE single point with band energies, 2 runs (16 atoms, 54 k-points): 31 s (bands at 22 k-points) and 38 s (bands at 39 k-points) on 4 vCPUs (Intel Xeon).", "Together these used 30 vCPU-minutes."]}}